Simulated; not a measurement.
{"formula": "ZrTaSi2As2", "space_group": "P4mm", "property": "orbital make-up of the electronic states", "method": {"name": "r²SCAN, with Löwdin's projections of the states", "program": "our DFT code", "known_error": "In our tests on 61 crystals, our DFT code and VASP agreed within 0.05 eV on a centre and 1 point on a share nine times in ten, but another choice of orbitals often changes a share by 10 to 60% of itself, and typically moves a centre by 0.1 eV, or by 0.3 for an early metal's d and 0.7 for a metal's p."}, "notes": ["Our DFT code projects the states on free atoms' orbitals, made orthogonal by Löwdin's method, and our own script averages over energy, so counts and shares are approximate.", "A shell's centre is the mean energy of the middle 80% of its filled states, over all its element's atoms, and its marks are the means around their 10% and 90% points. Its count includes its share of the bonds, so a formally empty shell has one too.", "Energies are from the Fermi level, and states are counted down to −17 eV. A shell may have gaps between its marks, so its centre is a mean and needn't be a level. Weight in a distant band can pull a mark far out, and the centre too.", "Densities of states are of both spins, and are converged to about 5%, except beside narrow peaks and in dips. Those at the Fermi level are averaged over about 0.1 eV, so beside a steep edge they take in its tail.", "The rest of the states lies in shells that aren't named, such as most elements' outer s, or in no orbital, as between the atoms. Most metals' empty p shells aren't projected on, so their neighbours' counts and shares take in part of that weight.", "These states are calculated without spin–orbit coupling, which would split Ta 5d."], "structure": {"cell": {"a": 3.548, "c": 8.125}, "sites": [["Zr", "1a", 0, 0, 0], ["Ta", "1b", 0.5, 0.5, 0.4815], ["Si", "2c", 0.5, 0, 0.7304], ["As", "1a", 0, 0, 0.3549], ["As", "1b", 0.5, 0.5, 0.1344]], "relaxed_in": "r²SCAN", "starting_structure": "a calculated one from the Open Quantum Materials Database"}, "values": {"filled_shells": {"Zr 4d": {"electrons_per_atom": 3.2, "centre_eV": -2.53, "lower_mark_eV": null, "upper_mark_eV": -0.7}, "Ta 5d": {"electrons_per_atom": 4.1, "centre_eV": -3.04, "lower_mark_eV": null, "upper_mark_eV": -1.0}, "Si 3p": {"electrons_per_atom": 2.8, "centre_eV": null, "lower_mark_eV": null, "upper_mark_eV": -1.4}, "As 4s": {"electrons_per_atom": 1.6, "centre_eV": -11.08, "lower_mark_eV": -12.8, "upper_mark_eV": -7.3}, "As 4p": {"electrons_per_atom": 3.5, "centre_eV": -3.24, "lower_mark_eV": -6.2, "upper_mark_eV": -1.2}}, "states_at_the_fermi_level_per_eV_per_atom": 0.25, "mean_states_per_eV_per_atom_in_ranges_from_the_fermi_level": {"−1.5 to 0 eV": 0.38, "−0.3 to 0 eV": 0.26, "0 to 0.3 eV": 0.23, "0 to 1.5 eV": 0.25}, "shares_at_the_fermi_level_percent": {"Zr 4d": 28, "Ta 5d": 25, "As 4p": 22, "Si 3p": 15, "As 4s": 2, "the rest": 7}, "states_at_the_fermi_level_per_eV_per_atom_of_its_element": {"Zr 4d": 0.41, "Ta 5d": 0.37, "Si 3p": 0.11, "As 4s": 0.018, "As 4p": 0.16}}, "ground_state": {"method": "r²SCAN", "program": "our DFT code", "energy_above_hull_meV_per_atom": 31, "magnetic_order": "none"}, "notes_on_the_results": {"notes": ["Part of Si 3p lies far down, among the s bands, which pull its lower mark down to −9.3 eV, and can pull its centre too, which comes out at −4.04 eV, so neither is given as a value.", "Part of Zr 4d lies far down, among the s bands, which pull its lower mark down to −7.9 eV, so that isn't given as a value.", "Part of Ta 5d lies far down, among the s bands, which pull its lower mark down to −8.0 eV, so that isn't given as a value.", "Within 1.5 eV of the Fermi level the density of states, per eV and atom and averaged over about 0.1 eV, is highest (0.70) at the lower end of that range. Within 1.5 eV of the Fermi level it is lowest (0.18) at +1.05 eV."]}, "run_times": {"this_property": ["Our DFT code, r²SCAN single point with density of states (6 atoms, 500 k-points, 2,888-point k-mesh for the density of states): 54 s on 4 vCPUs (AMD EPYC)."]}}